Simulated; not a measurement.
{"formula": "La5Ga2", "space_group": "Ibam", "property": "plasma frequency and Fermi velocity", "method": {"name": "r²SCAN", "program": "The DFT code and BoltzTraP2 26.3.1", "known_error": "In our tests on 28 metals, its plasma frequencies missed the measured ones by 13% in the median and were mostly too high, most of all in the magnets Fe and FeSn, at 1.7 and 2.6 times the measured."}, "notes": ["BoltzTraP2 interpolated the bands from 1513 irreducible k-points. The sums over the Fermi surface are at 300 K, without spin–orbit coupling. The plasma frequency is Drude's, unscreened. All electrons are taken to have one mean free path λ, which isn't calculated. Correlations that make electrons heavier are left out."], "values": {"plasma_frequency_eV": 2.46, "rms_fermi_velocity_1e5_m_per_s": 2.65, "resistivity_times_mean_free_path_1e-16_ohm_m2": 23.1, "lowest_plasma_frequency_eV": 2.01, "highest_plasma_frequency_eV": 3.17, "resistivity_times_mean_free_path_along_best_axis_1e-16_ohm_m2": 15.0, "resistivity_times_mean_free_path_along_worst_axis_1e-16_ohm_m2": 32.8}, "structure": {"cell": {"a": 8.146, "b": 15.286, "c": 6.831}, "sites": [["La", "4a", 0, 0, 0.25], ["La", "8g", 0, 0.2426, 0.25], ["La", "8j", 0.1573, 0.4235, 0], ["Ga", "8j", 0.2349, 0.6248, 0]], "relaxed_in": "r²SCAN", "starting_structure": "a calculated one from the Alexandria database"}, "ground_state": {"method": "r²SCAN", "program": "dft", "energy_above_hull_meV_per_atom": 40, "magnetic_order": "none"}, "notes_on_the_results": {"notes": ["The plasma frequency is 3.17 eV along c, 2.02 along b and 2.01 along a, with a root mean square of 2.46. On their own k-mesh, these sums have 1.00 states per eV and atom at the Fermi level.", "The resistivity times λ is 15.0 × 10⁻¹⁶ Ω m² along c, 30.9 along a and 32.8 along b, with a harmonic mean of 23.1."]}, "run_times": {"this_property": ["r²SCAN single point with band energies, 9 runs (14 atoms, 120 k-points): from 15 s (bands at 40 k-points) to 2.4 min (bands at 1,513 k-points) on 16 vCPUs, summing to 9.6 min.", "BoltzTraP2, band interpolation and Boltzmann transport, 5 runs (14 atoms, 11 bands): from 4 s (40 irreducible k-points) to 13 s (1,513 irreducible k-points) on 4 vCPUs (AMD EPYC), summing to 32 s.", "Together these used 2.6 vCPU-hours."]}}